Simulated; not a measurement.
{"step": "Ni(CH2CHCH2)(Cp)* → Ni(CH2CCH2)(Cp)* + H*", "abbreviations": {"Cp": "cyclopentadienyl, C5H5"}, "face": "δ-Ni₂Si(100)", "about": "Part of a network of reactions for the thermal atomic layer deposition of Ni2Si on itself. The slab was cut from the crystal at rev-vdW-DF2's lattice (a = 5.016, b = 3.715, c = 7.040 Å), and is 6.9 Å thick, with its lowest 44% of atoms held and Ni outermost. In rev-vdW-DF2 it had the lowest surface energy, by only 1 to 3%, of 57 endings of 9 low-index faces that aren't polar, each in its smallest cell, at chemical potentials midway between those of the film's equilibria with its two neighbouring solids. In rev-vdW-DF2's tests of this slab with Cl, CO and an adatom, a finer k-mesh than the energies' moved an energy of adsorption by up to 0.007 eV (0.5%), a wider cell (where the site was the same) by 0.009 eV (0.7%), and more held layers by 0.07 eV (5.0%), where the percentages are of those energies' mean size. The film is taken to be this form of the crystal, though it may grow in another, or be amorphous.", "method": "Plane-wave PAW DFT in our DFT code. rev-vdW-DF2 made the structures and vibrations, from starts that learned potentials proposed, and r²SCAN+rVV10, optB88-vdW and RPBE are single points on those structures. optB88-vdW is close kin to rev-vdW-DF2, so their agreement shows little, and RPBE has no dispersion, so it binds large fragments too weakly. A star marks what is adsorbed. Each fragment is alone in its cell on a clean face, where a film that grows is crowded and rough. Energies are electronic, with no zero-point energy unless they say so. The slab is Ni48Si24, with its lowest 32 atoms held, in a cell of 1.05 nm² by 22.5 Å, with a dipole correction. Its k-mesh is 2×2 shifted for structures and 3×3 for energies, which are extrapolated from a Gaussian smearing of 0.2 eV. Each energy had a search for lower electronic states. rev-vdW-DF2's also tested for a magnet, and the other methods have spin only where it found one. Wavenumbers are with the slab held still, so by the reduced mass the stretch of a bond to one of its atoms is too low, by up to about half where that atom is much the lighter. Reactants and products are each at their lowest found, and apart, from runs that aren't among those timed here. For a metal complex that any cycle doses, a whole silane, H2, O2, O3 and N2O, that is only among the forms in which it lands from the gas. Free molecules and solids were relaxed in rev-vdW-DF2 too, in cells and meshes of their own, and each method has one cutoff for them and the slab. Atoms count as bonded within 1.22 times the sum of their covalent radii plus 0.1 Å, and hollows of different stacking aren't told apart.", "search": "The learned potential PET-MAD began 18 scans and 40 guesses with the bonds half made, and refined the lowest, which it also tried at 24 other places. Another learned potential climbed from 32 copies of the lowest tops. DFT tried 2 of the lowest paths, and a lower one may exist. Moves between sites and conformers are taken to be faster than the step. One calculator jumped between all these structures, which is the likely cause of any warning on its trajectory's energy.", "known_errors": ["Against 15 barriers of small molecules on Ru, Rh, Ir and NiAl, derived from measurements (three are those of functionals that match molecular beams, one of them RPBE), the mean absolute error was 0.41 eV (46% of the mean size) in rev-vdW-DF2, 0.50 (55%) in r²SCAN+rVV10, 0.35 (39%) in optB88-vdW and 0.16 (18%) in RPBE. On average rev-vdW-DF2 put the 7 from the gas 0.56 eV (77%) too low, the 5 splittings on the surface 0.29 eV (31%) too low and the 3 recombinations 0.28 eV (22%) too high. In rev-vdW-DF2, 29 differences between them of over 0.2 eV (0.87 on average) were 58% off, and 86% had the right sign. So rev-vdW-DF2 missed our pass mark (0.2 eV and 25%, with differences under 50% off and 85% right in sign). RPBE met it. Trends between faces are barely tested. No measured case had a halogen, a precursor or a large ligand, or was on Mo or a silicide.", "In all 26 whole reactions that were checked against tabulated enthalpies (of metal halides, carbonyls and RuO₄), all four methods put the way from the gaseous precursor to the film too far uphill, by a mean 1.6 to 1.9 eV a molecule (47% to 57% of the mean size). Their spread doesn't show this error, and how it's shared among the steps is unknown.", "A random 162 steps were searched again on PET-MAD alone, about three times as hard and from another seed. In rev-vdW-DF2 its top was over 0.1 eV lower (about 14% of a typical barrier) in 24, and that much higher in 11. Only 10 of the lower ones were converged saddles that lead to the products, and those were at most 0.5 eV lower.", "As a test of the program alone, VASP made r²SCAN+rVV10 single points on the same structures for 1099 steps of smaller fragments without spin. Its barriers differed from our DFT code's by a mean 0.004 eV (0.6% of their mean size), and by at most 0.03."], "outcome": "The top is a saddle that was converged on DFT's forces, with a negative curvature along its mode. DFT relaxations from its two sides gave the structures before and after it. Those could stop at 0.05 eV/Å, so either may be a shelf and no true minimum. It's the highest point of a path of several stages, not all of which DFT followed.", "top_above_the_reactants_eV": {"rev-vdW-DF2": 1.51, "r²SCAN+rVV10": 1.52, "optB88-vdW": 1.65, "RPBE": 1.68, "range": "0.17 eV, 11% of their mean size (0.14 eV without RPBE)"}, "top_above_the_free_molecule_eV": {"rev-vdW-DF2": -1.75, "r²SCAN+rVV10": -2.04, "optB88-vdW": -1.45, "RPBE": 0.39, "range": "2.43 eV, 173% of their mean size (0.59 eV without RPBE)", "signs": "differ, but only by RPBE's"}, "reaction_energy_eV": {"rev-vdW-DF2": 0.44, "r²SCAN+rVV10": 0.47, "optB88-vdW": 0.51, "RPBE": 0.5, "range": "0.07 eV, 15% of their mean size (0.07 eV without RPBE)", "signs": "agree"}, "rates": {"about": "By transition-state theory, at kT/h over the highest in free energy of the top and the two sides, with no tunnelling, diffusion or count of equivalent paths. Where two fragments meet, a constant is per site, and is to be multiplied by both coverages. The adsorbate's atoms vibrate harmonically on a rigid slab, with imaginary modes and those under 50 cm⁻¹ raised to that, which understates the entropy of what is loosely bound.", "°C": [200, 300, 400], "forward": {"rev-vdW-DF2_zero_point_change_to_the_top_eV": -0.21, "rev-vdW-DF2_prefactor_over_the_top_at_300_°C_per_s": "8.4e+12", "log10_rate_constant_per_s": {"rev-vdW-DF2": [-1.0, 1.5, 3.3], "r²SCAN+rVV10": [-1.2, 1.3, 3.1], "optB88-vdW": [-2.6, 0.2, 2.2], "RPBE": [-2.9, -0.1, 1.9], "range": [1.9, 1.6, 1.4], "range_without_RPBE": [1.6, 1.3, 1.1]}}, "backward": {"rev-vdW-DF2_zero_point_change_to_the_top_eV": 0.01, "rev-vdW-DF2_prefactor_over_the_top_at_300_°C_per_s": "7.9e+12", "log10_rate_constant_per_s": {"rev-vdW-DF2": [1.3, 3.4, 4.8], "r²SCAN+rVV10": [1.5, 3.5, 4.9], "optB88-vdW": [0.6, 2.8, 4.3], "RPBE": [0.1, 2.4, 4.0], "range": [1.4, 1.1, 0.9], "range_without_RPBE": [0.9, 0.7, 0.6]}}, "from_the_gas": {"about": "Of an ideal gas that is trapped at every collision, and then either leaves or takes this step, on 15 sites a nm².", "collisions_per_site_and_s_at_10_Pa": [6300.0, 5700.0, 5300.0], "log10_chance_per_collision": {"rev-vdW-DF2": [0.0, 0.0, 0.0], "r²SCAN+rVV10": [0.0, 0.0, 0.0], "optB88-vdW": [0.0, 0.0, 0.0], "RPBE": [-8.1, -7.6, -7.3], "range": [8.1, 7.6, 7.3], "range_without_RPBE": [0.0, 0.0, 0.0]}}}, "in_rev-vdW-DF2": {"apart": {"Ni(CH2CHCH2)(Cp)*": "Ni to 3 Ni and 2 Si; C to 2 Ni; C to 1 Ni (×5)", "Ni(CH2CCH2)(Cp)*": "Ni to 4 Ni and 2 Si; C to 1 Ni (×5); C to 2 Ni (×2)", "H*": "H to 2 Ni"}, "along_the_path": {"before": {"eV_against_the_top_on_the_structures_mesh": -1.51, "parting_C5–H6_Å": 1.1, "bonded": "Ni to 4 Ni and 2 Si; C to 2 Ni (×2); H to 1 Ni (×2); C to 1 Ni (×4)"}, "top": {"eV_against_the_top_on_the_structures_mesh": 0.0, "parting_C5–H6_Å": 1.76, "bonded": "Ni to 4 Ni and 2 Si; C to 2 Ni (×2); C to 1 Ni (×5)"}, "after": {"eV_against_the_top_on_the_structures_mesh": -0.64, "parting_C5–H6_Å": 2.58, "bonded": "Ni to 4 Ni and 2 Si; C to 2 Ni (×2); C to 1 Ni (×5); H to 1 Ni and 1 Si"}}, "at_the_top": {"bonds_to_the_slab_Å": {"Ni1–Si(s)": [2.35, 2.44], "Ni1–Ni(s)": [2.6, 2.65, 2.68, 2.68], "C2–Ni(s)": [2.15, 2.21], "C5–Ni(s)": [2.31], "C7–Ni(s)": [2.04, 2.27], "C10–Ni(s)": [2.12], "C12–Ni(s)": [2.08], "C16–Ni(s)": [2.15], "C18–Ni(s)": [2.17]}, "own_bonds_Å": {"Ni1–C5": 1.97, "C2–C5": 1.42, "Ni1–H6": 1.46, "C5–C7": 1.47, "C7–H9": 1.15, "C10–C12": 1.42, "Ni1–C14": 2.09, "C12–C14": 1.48, "C14–C16": 1.48, "C10–C18": 1.48, "C16–C18": 1.41}, "bader_charge_e": -0.72, "bader_charges_e": {"Ni1": 0.18, "C2": -0.21, "C5": -0.2, "C7": -0.22, "C10": -0.12, "C12": -0.12, "C14": -0.11, "C16": -0.12, "C18": -0.12}, "work_function_eV": {"clean": 4.95, "with_it": 4.01}, "d_band_centre_of_the_bonded_atoms_when_clean_eV": -1.52, "largest_move_of_a_slab_atom_Å": 0.57, "wavenumbers_cm-1": "729i 96 107 126 138 157 163 189 238 247 273 285 311 334 342 439 504 565 569 587 658 668 703 715 754 759 770 840 858 862 892 924 962 966 979 1015 1038 1049 1103 1222 1242 1247 1295 1326 1346 1374 1388 2027 2472 2712 2995 3015 3049 3070 3080 3087 3096", "structure_Å": "Ni1 0.00 0.00 0.65; C2 -0.79 -2.82 1.55; H3 -1.62 -3.49 1.90; H4 0.18 -3.11 1.97; C5 -1.11 -1.45 1.39; H6 0.57 -0.97 1.56; C7 -2.49 -0.95 1.40; H8 -2.65 -0.09 2.07; H9 -3.24 -1.77 1.72; C10 1.85 3.29 1.82; H11 2.06 4.34 2.05; C12 0.59 2.66 2.00; H13 -0.31 3.15 2.38; C14 0.81 1.20 2.15; H15 0.28 0.73 2.99; C16 2.28 1.01 2.08; H17 2.76 0.12 2.49; C18 2.90 2.25 1.86; H19 3.94 2.48 2.10; Ni(s) -0.51 -0.44 -1.91; Ni(s) 1.16 1.34 -1.37; Si(s) -0.99 1.82 -0.64; Si(s) 1.78 -0.80 -0.66; Ni(s) -2.48 0.06 -0.37; Ni(s) 0.02 -2.38 -0.39; Ni(s) -1.59 -4.21 0.03; Ni(s) -4.15 -1.70 0.05; Ni(s) 0.66 3.41 0.07; Ni(s) 3.18 0.98 0.13"}}, "doubts": ["Some of these results are doubtful; see the notes after them."], "notes_on_the_results": {"doubts": ["Ni(CH2CHCH2)(Cp)* has a ring that lies on the slab, and holds its Ni by only one carbon, so it's well on the way to splitting.", "Ni(CH2CCH2)(Cp)* has a ring that lies on the slab, and holds its Ni by only one carbon, so it's well on the way to splitting."]}, "run_times": ["a search for a fragment's poses with the learned potential PET-MAD (91 atoms): 1,487 s on 16 vCPUs (AMD EPYC).", "a search for a step's saddles with the learned potential PET-MAD (91 atoms): 1,680 s on 16 vCPUs (AMD EPYC).", "rev-vdW-DF2 search for a saddle and its ends in our DFT code, with the learned potential PET-MAD choosing the steps, 2 runs (91 atoms): 723 to 1,472 s each on 16 vCPUs (AMD EPYC, Intel Xeon).", "rev-vdW-DF2 relaxation of a slab in our DFT code (72 atoms): 23 s on 16 vCPUs (AMD EPYC).", "rev-vdW-DF2 single point on a slab in our DFT code, with a search for lower electronic states, 3 runs (72 to 91 atoms): 21 to 200 s each on 16 vCPUs (AMD EPYC).", "r²SCAN+rVV10 single point on a slab in our DFT code, with a search for lower electronic states, 2 runs (72 to 91 atoms): 89 to 120 s each on 16 vCPUs (AMD EPYC).", "optB88-vdW single point on a slab in our DFT code, with a search for lower electronic states, 2 runs (72 to 91 atoms): 32 to 42 s each on 16 vCPUs (AMD EPYC).", "RPBE single point on a slab in our DFT code, with a search for lower electronic states, 2 runs (72 to 91 atoms): 26 to 38 s each on 16 vCPUs (AMD EPYC).", "searches for saddles and their ends with a learned potential, and not DFT (91 atoms): 41 s on one shared H100.", "rev-vdW-DF2 force constants of an adsorbate by finite differences in our DFT code, 4 runs (91 atoms): 293 to 635 s each on 16 vCPUs (AMD EPYC)."]}